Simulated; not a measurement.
{"formula": "InGaP2", "space_group": "R3m", "property": "point defect", "of": {"defect": "P vacancy", "site": ["P", "3a", 0, 0, 0.6187]}, "method": {"name": "DD-RSH-CAM supercell at one k-point, with the atoms held where r²SCAN left them after a search in PBEsol, and corrected for its size", "program": "VASP 6.6.1, with our DFT code for the band gap and the permittivities, and pydefect 0.10.1 for the correction", "known_error": "Seven anion vacancies' levels were 0.2 eV from measured ones on average."}, "notes": ["VASP then ran DD-RSH-CAM on four of the defect's structures and on the perfect cell, with the atoms held. Those are the states that were stable in r²SCAN or might become so, and the hybrid hasn't tested any other charge. The valence-band top is the perfect cell's highest level, moved by r²SCAN's step from its k-point to the true top, and the gap of 1.6 eV is DD-RSH-CAM's by our DFT code. DD-RSH-CAM's share of exact exchange falls from 100% at short range to 10% at long range, which is the inverse of the crystal's electronic permittivity, and is half way between at 0.4 Å."], "caution": "Some of these results are doubtful; see the notes after them.", "structure": {"cell": {"a": 4.014, "c": 19.761}, "sites": [["In", "3a", 0, 0, 0], ["Ga", "3a", 0, 0, 0.4997], ["P", "3a", 0, 0, 0.1293], ["P", "3a", 0, 0, 0.6187]], "relaxed_in": "r²SCAN", "starting_structure": "a calculated one from the Materials Project"}, "values": {"host_band_gap_eV": 1.56, "stable_charges": [1, 0, -1], "transition_levels": [{"charges": "+1/0", "above_valence_band_eV": 0.99, "below_conduction_band_eV": 0.57}, {"charges": "0/-1", "above_valence_band_eV": 1.09, "below_conduction_band_eV": 0.48}]}, "ground_state": {"method": "r²SCAN", "program": "our DFT code", "energy_above_hull_meV_per_atom": 42, "magnetic_order": "none"}, "notes_on_the_results": {"notes": ["Charges from +3 to −3 were calculated, in a supercell of 48 atoms whose images lie 10.6 Å apart. There, at one mean-value k-point, away from Γ, VASP relaxed 22 defect structures with PBEsol, and then, with r²SCAN, the best at each charge that the defect held. A relaxation stops, often at its first step in the second functional, once it is predicted to gain under 4 meV more in the first or 8 meV in the second, and that gain is counted. One that runs out of steps may have up to 50 meV left. The size correction (after Kumagai and Oba) uses a static permittivity of 12.2 to 12.4 by axis. Of two sites it is on the one that is lowest at a charge of +3, by 0.39 eV in PBEsol. Its other charges were started only there, and on another site its levels may differ.", "As the Fermi level rises through the gap, the defect's charge goes from +1 to 0, then −1. (+1/0) lies 0.99 eV above the valence-band top and 0.57 eV below the conduction-band bottom. (0/−1) lies 1.09 eV above the valence-band top and 0.48 eV below the conduction-band bottom.", "Counting from the valence-band top, the study from r²SCAN's energies, in HSE06's gap of 1.5 eV, has (+1/0) at 0.87 eV; (0/−1) at 1.03 eV. That puts (+1/0) 0.62 eV and (0/−1) 0.45 eV below HSE06's conduction-band bottom.", "At a charge of +1, its nearest Ga (at first 2.35 Å away) moves about 0.45 Å outwards, and its 3 nearest In (at first 2.50 Å away) move about 0.35 Å inwards. At a charge of 0, with one unpaired electron and 52% of the atoms' spin on two In, its nearest Ga (at first 2.35 Å away) moves about 0.4 Å outwards, and its 3 nearest In (at first 2.50 Å away) move by 0.3 to 0.6 Å inwards. At a charge of −1, its nearest Ga (at first 2.35 Å away) moves about 0.15 Å inwards, and its 3 nearest In (at first 2.50 Å away) move by 0.3 to 0.6 Å inwards.", "The charge 0 is stable by only 0.05 eV, which is within this method's error, so it may not be stable at all.", "The remaining notes are on the crystal's structure and ground state.", "Another structure of this formula, one from Alexandria in space group I-42d, lies 30 meV per atom below the crystal.", "At its size, the gap in r²SCAN is typically 20 to 40% too narrow, by our tests, and can be under half the real one."]}, "run_times": {"this_property": ["Our DFT code, r²SCAN DFPT permittivity and Born charges with their ground state (4 atoms, 256 k-points, 864-point k-mesh for the density and further k-points of its own for the field's response): 76 s on 4 vCPUs (Intel Xeon 6975P-C).", "Our DFT code, RPA@r²SCAN dielectric matrix at one q-point with its ground state (4 atoms, 4 k-points, 825 empty bands, 150 eV screening cutoff): 4 s on 4 vCPUs (AMD EPYC).", "Our DFT code, DD-RSH-CAM single point (4 atoms, 196 k-points): 13 s on 16 vCPUs (AMD EPYC).", "Our DFT code, DD-RSH-CAM's screened stand-in single point with band energies (4 atoms, 196 k-points, bands at 1 k-point): 40 s on 16 vCPUs (Intel Xeon).", "Our DFT code, r²SCAN single point (4 atoms, 108 k-points): 6 s on 4 vCPUs (AMD EPYC).", "Our DFT code, HSE06 single point with band energies (4 atoms, 196 k-points, bands at 1 k-point): 26 s on 16 vCPUs (AMD EPYC).", "Our DFT code, r²SCAN single point with band energies (4 atoms, 196 k-points, bands at 4 k-points): 5 s on 4 vCPUs (AMD EPYC).", "Our DFT code, r²SCAN DFPT Γ-point phonons, permittivity and Born charges with their ground state (4 atoms, 256 k-points, 864-point k-mesh for the density and further k-points of its own for the field's response): 25 s on 16 vCPUs (AMD EPYC).", "pydefect, finite-size charge corrections, 28 runs: 2 to 3 s each on 4 vCPUs, summing to 66 s.", "Its runs, timed or not, include those on the perfect crystal, and the semilocal search for the defect's structures."]}}